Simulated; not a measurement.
{"formula": "Sr4Mo3O10", "space_group": "Immm", "property": "magnetic moments under pressure", "method": {"name": "r²SCAN+U (U = 2.7 eV on Mo), from cells of slightly less and more volume with the shape and atoms relaxed, at 0 K", "program": "dft", "known_error": "In our tests of r²SCAN on three strongly magnetic metals, the net moment's fall with pressure was within 12% of the measured one in two of them, but three times too small in YFe₂, and in 29 crystals whose d ln m/d ln V was 1 or more, another meta-GGA found no magnetic order in half, and typically differed by a factor of two in the rest."}, "notes": ["The remaining notes are on the crystal's structure and ground state.", "r²SCAN+U can choose the wrong magnetic order, or give one to a crystal that really has none.", "With a U, an order of the d orbitals can distort a crystal far more than it really does."], "caution": "The crystal's structure or ground state is in some doubt; see the notes after the results.", "structure": {"cell": {"a": 3.901, "b": 4.053, "c": 28.985}, "sites": [["Sr", "4i", 0, 0, 0.2955], ["Sr", "4i", 0, 0, 0.4299], ["Mo", "2a", 0, 0, 0], ["Mo", "4i", 0, 0, 0.1411], ["O", "2b", 0, 0.5, 0.5], ["O", "2d", 0.5, 0, 0.5], ["O", "4i", 0, 0, 0.0701], ["O", "4i", 0, 0, 0.2121], ["O", "4j", 0.5, 0, 0.1403], ["O", "4j", 0.5, 0, 0.3598]], "relaxed_in": "r²SCAN+U (U = 2.7 eV on Mo)", "starting_structure": "a calculated one from the Alexandria database"}, "values": {"log_moment_slope_with_log_volume": 0.68, "hydrostatic_bulk_modulus_GPa": 161}, "ground_state": {"method": "r²SCAN+U", "program": "dft", "energy_above_hull_meV_per_atom": 26, "magnetic_order": "antiferromagnetic", "kind_of_order_is_decided_in_this_method": false}, "notes_on_the_results": {"notes": ["With 2% less and more volume (steps of 0.02 in ln V), and the shape and atoms relaxed, in the same magnetic order, the pressure changes by +3.36 and −3.06 GPa, which is a bulk modulus of 161 GPa. Each 1% of volume changes a by 0.26%, b by 0.36% and c by 0.38%.", "The integral of the spin density's size, which is 0.35 μB per atom, changes by −1.36% when squeezed and by +1.34% when stretched, so d ln m/d ln V is 0.68.", "The remaining notes are on the crystal's structure and ground state.", "The crystal's relaxation began in space group I4/mmm with 17 atoms in the primitive cell, and didn't keep that symmetry.", "The crystal lies 26 meV per atom above another structure of this formula, one built by analogy with a form of Sr₄Zr₃O₁₀, in space group Pbca.", "The magnetic order is in doubt, since the runs that ranked the orders may have filled the orbitals differently.", "The crystal comes out as a metal with its U, which suits insulators: a U favours moments, and an order of charges or orbitals that would open a gap can be missed."]}, "run_times": {"this_property": ["r²SCAN+U relaxation in a fixed cell, 9 runs (34 atoms, 225 k-points, spin-polarised): from 78 s (4 steps) to 5.6 min (10 steps) on 16 vCPUs (AMD EPYC), summing to 21 min."]}}